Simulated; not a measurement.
{"formula": "Fe6GeB2", "space_group": "Immm", "property": "relaxed structure and formation energy", "method": {"name": "r²SCAN", "program": "dft", "known_error": "On magnetic metals in our tests, it missed measured formation enthalpies by 0.08 eV per atom and volumes by 2% on average. Its competing phases and elements may have used any of our builds. Put on one zero, their energies agreed within 0.13 meV per atom in nine of ten, but about one magnetic run in fifty ended in another state."}, "notes": ["A learned potential took the relaxation's first steps, and DFT finished it. No distortion of lower symmetry was looked for, except any that an order of spins or orbitals brings, so the crystal may be unstable against one.", "The hull is built from a list of measured and predicted phases of these elements, in the same method. Most of those were relaxed by a learned potential and then loosely by DFT, which in a few left the potential's cell as it was.", "In our tests the cohesive energies of 22 transition metals missed by 0.4 eV per atom on average, and a compound carries its elements' errors in proportion.", "The states at the Fermi level are averaged over about 0.1 eV.", "A label such as Fe1 counts that element's sites, in the structure's order.", "Our list of phases has no other structure of this formula, so none was compared.", "r²SCAN puts the magnetic metals Cr, Fe and Co too low in energy beside many of their compounds, so one that has been made can seem unstable, most of all where that element is among its competing phases. In our tests, the formation energies of CoSb, Co₂P, Zr₂Co, HfCo₂, FeGe, FeSi and Cr₃Si lay about 0.1 to 0.2 eV per atom above measured ones, but those of Pt's alloys with Cr or Fe (CrPt₃, FePt, FePt₃ and Fe₃Pt) lay about as far below.", "r²SCAN can give a metal moments that are too large, or that the real one lacks, and can choose the wrong order."], "structure": {"cell": {"a": 6.674, "b": 7.153, "c": 7.827}, "sites": [["Fe", "8l", 0, 0.2203, 0.2468], ["Fe", "8m", 0.3001, 0, 0.3198], ["Fe", "8n", 0.289, 0.1982, 0], ["Ge", "2a", 0, 0, 0], ["Ge", "2c", 0.5, 0.5, 0], ["B", "4g", 0, 0.3685, 0], ["B", "4j", 0.5, 0, 0.1124]], "relaxed_in": "r²SCAN", "before_relaxation": {"source": "a calculated one from the Alexandria database", "space_group": "Immm", "cell": {"a": 6.725, "b": 7.013, "c": 7.725}, "sites": [["Fe", "8l", 0, 0.214, 0.2451], ["Fe", "8m", 0.3021, 0, 0.322], ["Fe", "8n", 0.2931, 0.1907, 0], ["Ge", "2a", 0, 0, 0], ["Ge", "2c", 0.5, 0.5, 0], ["B", "4g", 0, 0.3639, 0], ["B", "4j", 0.5, 0, 0.1174]]}}, "values": {"formation_energy_eV_per_atom": -0.094, "energy_above_hull_meV_per_atom": 90, "cohesive_energy_eV_per_atom": 5.01, "band_gap_eV": 0.0, "states_at_fermi_level_per_eV_per_atom": 0.56, "unenhanced_sommerfeld_coefficient_mJ_per_K2_per_mol_of_atoms": 1.31, "density_g_per_cm3": 7.63, "volume_Å3_per_atom": 10.38, "magnetic_order": "ferromagnetic", "kind_of_order_is_decided_in_this_method": true, "net_moment_μB_per_formula_unit": 14.28, "dimensions_of_bonding": 3, "is_polar": false, "nearest_neighbours_Å": {"B–B": 1.76, "Fe–B": 2.1, "Fe–Ge": 2.39}, "neighbours": {"Fe1": "2 B at 2.20 and 2.28 Å, 8 Fe at 2.46 to 2.73 Å and 2 Ge at 2.49 and 2.53 Å", "Fe2": "3 B (1 at 2.10 and 2 at 2.16 Å), 1 Ge at 2.45 Å and 10 Fe at 2.46 to 2.88 Å", "Fe3": "3 B (2 at 2.18 and 1 at 2.28 Å), 2 Ge at 2.39 and 2.58 Å and 10 Fe at 2.50 to 2.88 Å", "Ge1": "8 Fe (4 at 2.39 and 4 at 2.49 Å) and 2 B at 2.64 Å", "Ge2": "12 Fe (4 at 2.45, 4 at 2.53 and 4 at 2.58 Å) [icosahedron]", "B1": "1 B at 1.88 Å, 8 Fe (4 at 2.16, 2 at 2.20 and 2 at 2.28 Å) and 1 Ge at 2.64 Å", "B2": "1 B at 1.76 Å and 8 Fe (2 at 2.10, 4 at 2.18 and 2 at 2.28 Å)"}, "shortest_distances_of_other_pairs_Å": {"Ge–Ge": 3.91}, "lowest_mixture_of_other_formulas": [{"formula": "Fe2B", "space_group": "I4/mcm", "share_of_atoms": 0.667, "formation_energy_eV_per_atom": -0.243, "structure_is_from": "the Materials Project"}, {"formula": "Fe3Ge", "space_group": "Pm-3m", "share_of_atoms": 0.296, "formation_energy_eV_per_atom": -0.075, "structure_is_from": "the Materials Project"}, {"formula": "Ge", "share_of_atoms": 0.037}], "energy_above_that_mixture_meV_per_atom": 90}, "notes_on_the_results": {"notes": ["The formation energy is relative to ferromagnetic bcc Fe, diamond Ge and α-rhombohedral B."]}, "run_times": {"relaxation_and_ground_state": ["The learned potential PET-OMat, first guess at the structure, which DFT may not use (18 atoms): 9 s on 4 vCPUs (Intel Xeon).", "r²SCAN single point, 20 runs: from 12 s (18 atoms, 4×4×4 k-mesh, spin-polarised) to 2.3 min (36 atoms, 128 k-points, spin-polarised, light settings) on 4 vCPUs, summing to 22 min.", "r²SCAN single point, 8 runs (36 atoms, spin-polarised): from 16 s (128 k-points, light settings) to 53 s (240 k-points) on 16 vCPUs, summing to 4.2 min.", "r²SCAN single point, 2 runs (spin-polarised, light settings): 3 s (18 atoms, 256 k-points) and 4 s (36 atoms, 128 k-points) on one H100 GPU.", "r²SCAN relaxation, 2 runs (18 atoms, 6×6×6 k-mesh, spin-polarised, 8 steps): 95 s to 1.9 min each on 4 vCPUs (Intel Xeon).", "r²SCAN relaxation (18 atoms, 500 k-points, spin-polarised, 4 steps): 4 s on one H100 GPU.", "r²SCAN relaxation, 2 runs (36 atoms, 120 k-points, spin-polarised): 84 s (10 steps) and 3.0 min (7 steps) on 16 vCPUs.", "r²SCAN single point (18 atoms, 6×6×6 k-mesh, spin-polarised, light settings): 90 s on 4 vCPUs (AMD EPYC 9R45).", "r²SCAN single point with band energies (18 atoms, 500 k-points, bands at 228 k-points, spin-polarised): 31 s on 16 vCPUs (AMD EPYC).", "Together these used 4.2 vCPU-hours and 11 s of an H100."]}}